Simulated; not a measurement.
{"material": "Ta₅Si₃ on β-Ga₂O₃(001)", "family": "contacts to zinc oxide and gallium oxide", "design": {"semiconductor": "beta-Ga2O3", "face": "(001)", "contact": "Ta5Si3"}, "name": "Ta₅Si₃ on β-Ga₂O₃(001)", "semiconductor": "beta-Ga2O3", "semiconductor_face": "(001)", "contact": "Ta5Si3", "contact_structure": "relaxed from COD 1528331", "contact_space_group": "I4/mcm", "spin": "none, so any magnetic order is left out", "terminating_element": null, "segregated_element": null, "method": "Periodic cells of alternating semiconductor and contact, each with two interfaces and its own orientation of the contact, which takes the strain. The learned potential PET-MAD chose each cell's endings and arrangement. The DFT code then relaxed all but the semiconductor's middle in r²SCAN (PAW, 480 eV). A barrier joins r²SCAN's Fermi level to the bulk's HSE06 band edges through the electrostatic potential in that middle. It and the interface energy are means of the cell's two interfaces. The interface energy is against the bulk semiconductor and the strained contact, whose strain energy is the learned potential's, at the chemical potentials given, which are in the middle of any range that is left free, and against the pure element for any added atoms. That with no reservoir has each cell at the potentials that favour it least, of those that the two crystals allow. A relaxation has settled once its forces are under 0.12 eV/Å and the next step promises under 0.03 eV, or once they are under 0.35 eV/Å and two steps have gained under 0.03 eV.", "check_against_measurements": {"summary": "This method failed its comparison with measurements on such contacts. Against published electron barriers of 28 contacts on ZnO and β-Ga₂O₃, it was 0.57 eV off (root mean square), and 0.28 eV too low on average. The difference between two contacts was 0.75 eV off, which is worse than the 0.25 eV of predicting none, as it makes barriers vary with the metal far more than measured ones do. Compounds and interface energies are unchecked. That comparison came before the search was made to favour stoichiometric faces, and a rerun of most of its cases was still worse than predicting none. The calculated gaps of ZnO and β-Ga₂O₃ are only 2.50 and 4.19 eV, against a measured 3.35 (as quoted in Allen's thesis, University of Canterbury, 2008) and 4.88 (as quoted by Mock et al., Physical Review B 96, 245205, 2017), so hole barriers are probably too low. So these values are this method's, and aren't known to be a real contact's.", "properties": {}}, "notes": ["with one cell, the barrier is that of the arrangement found, and another search could give a different one", "every interface is clean and at 0 K; the search lets the outer 3 to 4 Å of each crystal mix, which for a reactive metal can take up most or all of the contact, as that may be only 11 Å thick", "the search is short and can miss the lowest arrangement, and the barriers have no image lowering or band bending", "the k-mesh is shifted to leave out the zone's centre, so states at a band's very edge aren't sampled; a negative barrier means that the Fermi level lies in the band, and its size is rough", "in choosing the cells, any more or less O than a stoichiometric face has was priced at whichever end of the semiconductor's range of chemical potentials favours it least"], "caution": "Some of these results are doubtful; see the notes after them.", "electron_barrier_eV": -0.04, "hole_barrier_eV": 4.23, "hse06_band_gap_eV": 4.19, "interface_energy_J_per_m2": 1.51, "interface_energy_with_no_reservoir_J_per_m2": 1.81, "values_are": "means over the cells", "cells_without_a_result": 0, "barrier_standard_error_eV": 0.27, "barrier_standard_error_is": "from the 0.27 eV by which such a contact's cells usually scatter", "chemical_potentials_against_the_elements_eV": {"Ga": -2.61, "O": -1.74, "Ta": -0.53, "Si": -0.89}, "cells": [{"contact_face": "(110)", "contact_strains_percent": [3.3, -1.3], "area_angstrom2": 55.9, "formula": "Ga48O73Si20Ta34", "electron_barrier_eV": -0.04, "hole_barrier_eV": 4.23, "interface_energy_J_per_m2": 1.51, "k_mesh": [4, 4, 1], "largest_force_eV_per_angstrom": 0.059, "relaxation_settled": true, "thickest_mixed_layer_angstrom": 0.0, "contact_atoms": 54, "contact_atoms_over_3.6_angstrom_from_the_semiconductors": 38, "structure_from_the_learned_potential": {"lattice_angstrom": [[4.557, 6.128, 0.0], [-4.557, 6.128, 0.0], [3.028, -0.724, 38.42]], "species": ["Ta", "Ta", "Si", "Si", "Ta", "Ta", "Ta", "Ta", "Si", "Ta", "Ta", "Si", "Si", "Ta", "Ta", "O", "O", "O", "Ga", "Ga", "Ga", "O", "O", "O", "Ga", "Ga", "Ga", "O", "O", "O", "O", "O", "O", "Ga", "Ga", "Ga", "O", "O", "O", "Ga", "Ga", "Ga", "O", "O", "O", "O", "O", "O", "Ga", "Ga", "Ga", "O", "O", "O", "Ga", "Ga", "Ga", "O", "O", "O", "O", "O", "O", "Ga", "Ga", "Ga", "O", "O", "O", "Ga", "Ga", "Ga", "O", "O", "O", "O", "O", "O", "Ga", "Ga", "Ga", "O", "O", "O", "Ga", "Ga", "Ga", "O", "O", "O", "O", "O", "O", "Ga", "Ga", "Ga", "O", "O", "O", "Ga", "Ga", "Ga", "O", "O", "O", "O", "O", "O", "Ga", "Ga", "Ga", "O", "O", "O", "Ga", "Ga", "Ga", "O", "O", "O", "O", "O", "O", "Ga", "Ga", "Ga", "O", "Ga", "O", "O", "Ga", "Ga", "O", "O", "O", "O", "Si", "Si", "Ta", "Ta", "Ta", "Ta", "Si", "Ta", "Ta", "Ta", "Ta", "Si", "Si", "Ta", "Ta", "Si", "Ta", "Ta", "Ta", "Ta", "Si", "Si", "Si", "Ta", "Ta", "Si", "Ta", "Ta", "Si", "Ta", "Ta", "Si", "Ta", "Ta", "Ta", "Ta", "Si", "Si", "Si"], "cartesian_positions_angstrom": [[-3.029, 7.464, -15.416], [1.526, 4.968, -15.4], [3.817, 6.262, -14.638], [-0.764, 6.261, -14.636], [-0.79, 9.25, -14.637], [-0.714, 3.12, -14.636], [-3.032, 5.016, -13.915], [1.527, 7.44, -13.86], [1.528, 3.075, -13.409], [2.95, 5.072, -12.488], [0.107, 5.068, -12.485], [0.344, 9.368, -12.393], [-1.846, 3.237, -12.393], [0.03, 1.259, -12.291], [-1.529, 7.389, -12.293], [-3.029, 6.468, -10.957], [3.308, 6.311, -10.835], [-0.254, 6.315, -10.831], [1.522, 3.603, -10.497], [-0.009, 9.48, -10.105], [-1.5, 3.349, -10.106], [-1.601, 8.46, -10.082], [0.091, 2.326, -10.077], [1.523, 8.439, -9.685], [1.513, 6.58, -9.518], [-1.579, 6.592, -9.427], [0.057, 0.465, -9.421], [1.521, 4.75, -8.905], [-1.553, 4.69, -8.831], [0.036, 10.819, -8.829], [-0.031, 6.748, -8.153], [3.068, 6.748, -8.153], [-3.037, 6.746, -8.122], [0.0, 4.85, -7.432], [3.037, 4.851, -7.432], [-3.038, 4.812, -7.367], [-1.508, 9.054, -7.24], [-0.011, 2.925, -7.24], [1.519, 9.052, -7.073], [-0.007, 8.069, -6.794], [3.044, 8.068, -6.794], [-3.038, 8.128, -6.809], [-1.508, 5.207, -6.278], [-0.011, 11.336, -6.278], [1.519, 5.178, -6.296], [3.046, 7.594, -5.046], [-0.009, 7.594, -5.047], [-3.039, 7.632, -5.067], [-1.519, 4.751, -4.484], [0.0, 10.878, -4.484], [1.519, 4.751, -4.484], [-1.519, 9.885, -4.196], [0.0, 3.757, -4.196], [1.519, 9.885, -4.196], [-1.519, 7.976, -3.866], [0.0, 1.848, -3.866], [1.519, 7.976, -3.866], [-1.519, 6.085, -3.178], [0.0, 12.213, -3.178], [1.519, 6.085, -3.178], [3.038, 8.141, -2.462], [0.0, 8.141, -2.462], [-3.038, 8.141, -2.462], [3.038, 6.251, -1.775], [0.0, 6.251, -1.775], [-3.038, 6.251, -1.775], [3.038, 4.341, -1.445], [0.0, 4.341, -1.445], [-3.038, 4.341, -1.445], [-1.519, 3.348, -1.156], [0.0, 9.476, -1.156], [1.519, 3.348, -1.156], [-1.519, 6.604, -0.616], [0.0, 0.476, -0.616], [1.519, 6.604, -0.616], [-1.519, 2.88, 0.616], [0.0, 9.008, 0.616], [1.519, 2.88, 0.616], [-1.519, 6.136, 1.156], [0.0, 0.008, 1.156], [1.519, 6.136, 1.156], [3.038, 5.143, 1.445], [0.0, 5.143, 1.445], [-3.038, 5.143, 1.445], [-1.519, 9.361, 1.775], [0.0, 3.233, 1.775], [1.519, 9.361, 1.775], [-1.519, 7.471, 2.462], [0.0, 1.343, 2.462], [1.519, 7.471, 2.462], [-1.519, 3.399, 3.178], [0.0, 9.527, 3.178], [1.519, 3.399, 3.178], [3.038, 7.636, 3.866], [0.0, 7.636, 3.866], [-3.038, 7.636, 3.866], [3.038, 5.727, 4.196], [0.0, 5.727, 4.196], [-3.038, 5.727, 4.196], [-1.519, 4.734, 4.484], [0.0, 10.861, 4.484], [1.519, 4.734, 4.484], [-1.529, 8.004, 5.052], [0.0, 1.876, 5.059], [1.529, 8.005, 5.052], [-1.5, 4.284, 6.285], [-0.0, 10.416, 6.282], [1.5, 4.284, 6.284], [-1.534, 7.522, 6.797], [1.536, 7.522, 6.797], [0.001, 1.428, 6.805], [0.001, 6.575, 7.119], [-3.058, 6.576, 7.241], [3.059, 6.576, 7.242], [3.016, 4.642, 7.394], [-3.017, 4.642, 7.394], [-0.0, 4.698, 7.452], [-1.546, 8.854, 8.135], [1.546, 8.853, 8.137], [0.0, 2.728, 8.208], [0.0, 10.865, 8.806], [1.546, 4.83, 8.828], [-1.547, 4.83, 8.829], [0.0, 8.955, 9.389], [-1.499, 2.958, 9.498], [1.5, 2.958, 9.498], [0.0, 7.099, 9.818], [-0.001, 12.218, 9.996], [-3.103, 7.221, 10.172], [3.104, 7.223, 10.178], [-1.47, 6.034, 10.355], [1.469, 6.033, 10.356], [-1.538, 9.38, 10.717], [1.545, 9.38, 10.724], [0.002, 3.625, 10.813], [0.0, 11.642, 11.828], [-1.182, 8.587, 12.231], [1.18, 8.586, 12.237], [-1.38, 4.254, 12.466], [1.378, 4.253, 12.467], [2.976, 6.72, 12.537], [-2.977, 6.724, 12.537], [-0.002, 2.362, 13.512], [-0.004, 10.443, 13.76], [-0.004, 6.681, 13.833], [2.268, 8.616, 14.608], [-2.272, 8.617, 14.608], [-2.262, 5.466, 14.677], [2.256, 5.468, 14.678], [-0.001, 4.268, 15.405], [0.0, 0.593, 15.414], [-0.002, 8.554, 15.694], [1.502, 6.724, 16.917], [-1.508, 6.725, 16.916], [3.055, 4.274, 16.906], [-3.054, 4.272, 16.907], [-1.19, 2.427, 16.912], [1.186, 2.43, 16.912], [-0.002, 8.562, 18.093], [-0.002, 4.266, 18.432], [-0.001, 0.602, 18.442], [-2.281, 5.495, 19.204], [2.279, 8.561, 19.201], [-2.283, 8.561, 19.201], [2.276, 5.494, 19.205], [-0.001, 10.399, 19.98], [-0.001, 6.722, 19.976], [-0.002, 2.434, 20.319], [-3.05, 6.712, 21.507], [3.043, 6.714, 21.508], [-1.511, 4.274, 21.506], [1.511, 4.272, 21.509], [-1.188, 8.56, 21.484], [1.183, 8.562, 21.484], [-0.002, 2.429, 22.701]]}, "structure_relaxed_in_r2scan": {"lattice_angstrom": [[4.557, 6.128, 0.0], [-4.557, 6.128, 0.0], [3.033, -0.694, 38.457]], "species": ["Ta", "Ta", "Si", "Si", "Ta", "Ta", "Ta", "Ta", "Si", "Ta", "Ta", "Si", "Si", "Ta", "Ta", "O", "O", "O", "Ga", "Ga", "Ga", "O", "O", "O", "Ga", "Ga", "Ga", "O", "O", "O", "O", "O", "O", "Ga", "Ga", "Ga", "O", "O", "O", "Ga", "Ga", "Ga", "O", "O", "O", "O", "O", "O", "Ga", "Ga", "Ga", "O", "O", "O", "Ga", "Ga", "Ga", "O", "O", "O", "O", "O", "O", "Ga", "Ga", "Ga", "O", "O", "O", "Ga", "Ga", "Ga", "O", "O", "O", "O", "O", "O", "Ga", "Ga", "Ga", "O", "O", "O", "Ga", "Ga", "Ga", "O", "O", "O", "O", "O", "O", "Ga", "Ga", "Ga", "O", "O", "O", "Ga", "Ga", "Ga", "O", "O", "O", "O", "O", "O", "Ga", "Ga", "Ga", "O", "O", "O", "Ga", "Ga", "Ga", "O", "O", "O", "O", "O", "O", "Ga", "Ga", "Ga", "O", "Ga", "O", "O", "Ga", "Ga", "O", "O", "O", "O", "Si", "Si", "Ta", "Ta", "Ta", "Ta", "Si", "Ta", "Ta", "Ta", "Ta", "Si", "Si", "Ta", "Ta", "Si", "Ta", "Ta", "Ta", "Ta", "Si", "Si", "Si", "Ta", "Ta", "Si", "Ta", "Ta", "Si", "Ta", "Ta", "Si", "Ta", "Ta", "Ta", "Ta", "Si", "Si", "Si"], "cartesian_positions_angstrom": [[-3.035, 7.461, -15.437], [1.522, 4.956, -15.431], [3.814, 6.24, -14.686], [-0.769, 6.24, -14.686], [-0.795, 9.231, -14.639], [-0.718, 3.103, -14.639], [-3.035, 5.014, -13.96], [1.522, 7.392, -13.859], [1.522, 3.049, -13.386], [2.925, 5.108, -12.503], [0.118, 5.108, -12.503], [0.34, 9.343, -12.406], [-1.853, 3.215, -12.406], [0.006, 1.164, -12.332], [-1.519, 7.292, -12.331], [-3.036, 6.526, -10.859], [3.271, 6.292, -10.77], [-0.228, 6.292, -10.77], [1.521, 3.561, -10.429], [0.006, 9.462, -10.105], [-1.52, 3.334, -10.105], [-1.595, 8.487, -9.973], [0.08, 2.359, -9.972], [1.521, 8.42, -9.626], [1.521, 6.558, -9.628], [-1.584, 6.615, -9.415], [0.068, 0.487, -9.415], [1.521, 4.775, -8.852], [-1.565, 4.694, -8.807], [0.049, 10.822, -8.807], [-0.063, 6.756, -8.111], [3.104, 6.756, -8.111], [-3.037, 6.758, -8.077], [0.003, 4.885, -7.437], [3.037, 4.885, -7.437], [-3.037, 4.825, -7.382], [-1.51, 9.093, -7.146], [-0.007, 2.965, -7.146], [1.52, 9.07, -7.009], [-0.006, 8.079, -6.8], [3.045, 8.079, -6.8], [-3.038, 8.14, -6.802], [-1.514, 5.215, -6.252], [-0.003, 11.342, -6.253], [1.52, 5.214, -6.264], [3.046, 7.618, -5.024], [-0.008, 7.618, -5.024], [-3.038, 7.645, -5.038], [-1.519, 4.751, -4.484], [0.0, 10.878, -4.484], [1.519, 4.751, -4.484], [-1.519, 9.885, -4.196], [0.0, 3.757, -4.196], [1.519, 9.885, -4.196], [-1.519, 7.976, -3.866], [0.0, 1.848, -3.866], [1.519, 7.976, -3.866], [-1.519, 6.085, -3.178], [0.0, 12.213, -3.178], [1.519, 6.085, -3.178], [3.038, 8.141, -2.462], [0.0, 8.141, -2.462], [-3.038, 8.141, -2.462], [3.038, 6.251, -1.775], [0.0, 6.251, -1.775], [-3.038, 6.251, -1.775], [3.038, 4.341, -1.445], [0.0, 4.341, -1.445], [-3.038, 4.341, -1.445], [-1.519, 3.348, -1.156], [0.0, 9.476, -1.156], [1.519, 3.348, -1.156], [-1.519, 6.604, -0.616], [0.0, 0.476, -0.616], [1.519, 6.604, -0.616], [-1.519, 2.88, 0.616], [0.0, 9.008, 0.616], [1.519, 2.88, 0.616], [-1.519, 6.136, 1.156], [0.0, 0.008, 1.156], [1.519, 6.136, 1.156], [3.038, 5.143, 1.445], [0.0, 5.143, 1.445], [-3.038, 5.143, 1.445], [-1.519, 9.361, 1.775], [0.0, 3.233, 1.775], [1.519, 9.361, 1.775], [-1.519, 7.471, 2.462], [0.0, 1.343, 2.462], [1.519, 7.471, 2.462], [-1.519, 3.399, 3.178], [0.0, 9.527, 3.178], [1.519, 3.399, 3.178], [3.038, 7.636, 3.866], [0.0, 7.636, 3.866], [-3.038, 7.636, 3.866], [3.038, 5.727, 4.196], [0.0, 5.727, 4.196], [-3.038, 5.727, 4.196], [-1.519, 4.734, 4.484], [0.0, 10.861, 4.484], [1.519, 4.734, 4.484], [-1.528, 7.988, 5.025], [-0.0, 1.854, 5.036], [1.528, 7.988, 5.025], [-1.502, 4.261, 6.256], [0.0, 10.403, 6.256], [1.502, 4.261, 6.256], [-1.528, 7.519, 6.799], [1.528, 7.52, 6.799], [0.0, 1.42, 6.813], [0.0, 6.542, 7.03], [-3.051, 6.555, 7.169], [3.051, 6.555, 7.169], [3.014, 4.618, 7.402], [-3.014, 4.619, 7.402], [-0.0, 4.673, 7.458], [-1.541, 8.849, 8.107], [1.541, 8.849, 8.107], [-0.0, 2.717, 8.189], [-0.0, 10.871, 8.772], [1.543, 4.816, 8.793], [-1.543, 4.816, 8.794], [-0.0, 8.956, 9.408], [-1.487, 2.956, 9.533], [1.487, 2.956, 9.533], [-0.0, 7.078, 9.731], [-0.001, 12.188, 10.009], [-3.111, 7.209, 10.159], [3.11, 7.209, 10.159], [-1.462, 6.049, 10.339], [1.461, 6.049, 10.338], [-1.518, 9.346, 10.692], [1.518, 9.347, 10.694], [0.0, 3.624, 10.776], [-0.001, 11.64, 11.817], [-1.174, 8.552, 12.226], [1.172, 8.552, 12.227], [-1.348, 4.363, 12.506], [1.343, 4.364, 12.507], [2.952, 6.704, 12.534], [-2.955, 6.705, 12.533], [-0.002, 2.35, 13.505], [-0.002, 10.458, 13.748], [-0.002, 6.637, 13.835], [2.258, 8.622, 14.589], [-2.261, 8.622, 14.588], [-2.285, 5.48, 14.717], [2.282, 5.48, 14.717], [-0.002, 4.282, 15.428], [-0.002, 0.594, 15.437], [-0.002, 8.569, 15.69], [1.492, 6.731, 16.932], [-1.496, 6.731, 16.932], [3.066, 4.286, 16.948], [-3.069, 4.286, 16.948], [-1.197, 2.443, 16.9], [1.194, 2.443, 16.9], [-0.002, 8.565, 18.096], [-0.002, 4.276, 18.416], [-0.002, 0.622, 18.433], [-2.28, 5.507, 19.222], [2.279, 8.56, 19.213], [-2.283, 8.56, 19.213], [2.277, 5.507, 19.222], [-0.002, 10.402, 19.997], [-0.002, 6.731, 20.006], [-0.002, 2.448, 20.337], [-3.058, 6.724, 21.509], [3.055, 6.724, 21.51], [-1.494, 4.288, 21.512], [1.49, 4.288, 21.512], [-1.192, 8.574, 21.508], [1.188, 8.574, 21.508], [-0.002, 2.432, 22.718]]}}], "notes_on_the_results": {"notes": ["at electron barriers under 0.31 eV the Fermi level is inside r²SCAN's own conduction band, whose electrons may hold the barrier up", "the search could add or remove atoms at the chemical potentials given, as if from a reservoir, and the interface energy includes what that gained; had the two crystals been their only source, with pure elements left over, the same cells would give 1.81 J/m², or less if those elements reacted in turn", "the valence edge is the highest level on the k-mesh, without spin–orbit coupling, so the gap and the hole barrier may be a little over this method's converged values"]}, "run_times": ["structure search with the learned potential PET-MAD (175 atoms): 676 s on 16 vCPUs (Intel Xeon).", "r²SCAN relaxation (175 atoms): 497 s on 16 vCPUs (Intel Xeon).", "r²SCAN single point (175 atoms): 1,577 s on 16 vCPUs (Intel Xeon)."]}